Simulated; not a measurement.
{"material": "amorphous Hf₀.₈Sr₀.₂O₁.₅₄N₀.₁₇ on GaN", "family": "amorphous insulators on GaN and silicon carbide", "design": {"channel": "GaN", "host": "Hf", "guest": "Sr", "share": 0.2, "nitrogen": 0.1}, "what": "one periodic stack of amorphous Hf₀.₈Sr₀.₂O₁.₅₄N₀.₁₇ and GaN(0001), with two interfaces", "formula": "Ga120Hf32Sr8H18N128O69", "method": "Quenched from the melt with the learned potential PET-MAD, and partly relaxed in r²SCAN with the channel's inner planes held. The barriers use this stack's line-up, HSE06 edges for the channel, and dielectric-dependent PBE0 edges for the vibrating glass. The channel is two mirrored halves, whose backs are capped with hydrogen and face each other across a gap.", "check_against_measurements": {"summary": "Barriers for holes were compared with 18 photoemission values from three groups, mostly of simple oxides on GaN. A change of insulator within one group's values was 0.63 eV off, against 1.03 eV for predicting no change, but among the metal oxides alone it was hardly better than predicting no change. Barriers for electrons failed the same check (1.6 eV off, no better than no change), and oxynitrides, the interface's own dipole and the other properties are unchecked.", "properties": {"barrier for holes": {"bar": "missed, with an error in a change of 0.63 eV, where 0.5 was allowed and predicting no change gives 1.03", "least_change_taken_as_resolved": "0.65 eV"}}, "failed": {"barrier for electrons": "an error in a change of 1.63 eV, against a bar of 0.50 and 1.60 for predicting no change"}}, "known_limit": "Against 12 measured cases on GaN and SiC, ten of this method's conduction edges were within about 0.8 eV, as often high as low. MgO's was about 3 eV too low, and that of an oxide of Al and Ti 1.5 eV too high. So a change in the barrier for electrons between insulators was no better than predicting none.", "caveats": ["By our own rule, a cell is partly crystallised if its cations' strongest Bragg peak is over half a perfect crystal's. Glassy ones have 0.15 to 0.4 of it, and some lie between.", "The hybrid's gaps of these glasses can miss those of real films by about 2 eV either way. Silica's is 9.9 eV against a measured 8.9 (Afanas'ev and Stesmans, 2000), and MgO's barriers on GaN are 2.3 eV for holes and 0.1 for electrons, against a measured 1.2 and 2.8 (Supardan and colleagues, 2019)."], "against_photoemission": "This very pair wasn't compared. In the check's HfO₂ on GaN, the barrier for holes is 0.31 eV above the median of 2 series of measurements (whose values span 1.3 eV). Nitrogen moves the valence edge, and this design may miss by another amount.", "quench_ps": 13.8, "partly_crystallised": false, "strongest_bragg_peak_of_the_cations": 0.27, "barriers_ev": {"electrons": 2.017, "holes": 0.147}, "r2scan_gap_at_one_k_point_ev": 1.02, "largest_force_left_ev_angstrom": 0.061, "structure_from_learned_potential": {"lattice_angstrom": [[9.567, 5.524, 0.0], [-9.567, 5.524, 0.0], [0.0, 0.0, 47.469]], "sites_fractional": [["Ga", 0.0042, 0.5023, 0.5921], ["Ga", 0.1705, 0.8337, 0.5918], ["Ga", 0.003, 0.9951, 0.5927], ["Ga", 0.161, 0.3227, 0.5928], ["Ga", 0.3302, 0.671, 0.5862], ["Ga", 0.3311, 0.1616, 0.5936], ["Ga", 0.5023, 0.5029, 0.5847], ["Ga", 0.671, 0.8335, 0.5962], ["Ga", 0.4976, 1.0, 0.5931], ["Ga", 0.669, 0.3346, 0.5842], ["Ga", 0.8351, 0.6647, 0.5901], ["Ga", 0.8377, 0.1673, 0.5836], ["N", 0.1648, 0.6639, 0.5753], ["N", 0.3384, 0.0031, 0.5766], ["N", 0.1669, 0.1619, 0.5771], ["N", 0.3304, 0.4986, 0.5797], ["N", 0.5048, 0.8342, 0.5798], ["N", 0.5003, 0.3337, 0.5781], ["N", 0.667, 0.6705, 0.5772], ["N", 0.8339, 0.9973, 0.5787], ["N", 0.6682, 0.1661, 0.5773], ["N", 0.8364, 0.4983, 0.5767], ["N", 0.0015, 0.8303, 0.5773], ["N", 0.0027, 0.3353, 0.5771], ["Ga", 0.1655, 0.6673, 0.5352], ["Ga", 0.3333, 0.0001, 0.5366], ["Ga", 0.1664, 0.1649, 0.5368], ["Ga", 0.3309, 0.4988, 0.5357], ["Ga", 0.5025, 0.8351, 0.537], ["Ga", 0.4975, 0.3309, 0.5352], ["Ga", 0.6686, 0.6694, 0.5359], ["Ga", 0.8341, 0.9972, 0.5364], ["Ga", 0.6651, 0.1648, 0.5349], ["Ga", 0.8359, 0.5018, 0.5355], ["Ga", 0.0016, 0.834, 0.5366], ["Ga", 0.0024, 0.3358, 0.5357], ["N", 0.0, 0.5, 0.5229], ["N", 0.1667, 0.8333, 0.5229], ["N", 0.0, 0.0, 0.5229], ["N", 0.1667, 0.3333, 0.5229], ["N", 0.3333, 0.6667, 0.5229], ["N", 0.3333, 0.1667, 0.5229], ["N", 0.5, 0.5, 0.5229], ["N", 0.6667, 0.8333, 0.5229], ["N", 0.5, 0.0, 0.5229], ["N", 0.6667, 0.3333, 0.5229], ["N", 0.8333, 0.6667, 0.5229], ["N", 0.8333, 0.1667, 0.5229], ["Ga", 0.0, 0.5, 0.4816], ["Ga", 0.1667, 0.8333, 0.4816], ["Ga", 0.0, 0.0, 0.4816], ["Ga", 0.1667, 0.3333, 0.4816], ["Ga", 0.3333, 0.6667, 0.4816], ["Ga", 0.3333, 0.1667, 0.4816], ["Ga", 0.5, 0.5, 0.4816], ["Ga", 0.6667, 0.8333, 0.4816], ["Ga", 0.5, 0.0, 0.4816], ["Ga", 0.6667, 0.3333, 0.4816], ["Ga", 0.8333, 0.6667, 0.4816], ["Ga", 0.8333, 0.1667, 0.4816], ["N", 0.1667, 0.6667, 0.4682], ["N", 0.3333, 1.0, 0.4682], ["N", 0.1667, 0.1667, 0.4682], ["N", 0.3333, 0.5, 0.4682], ["N", 0.5, 0.8333, 0.4682], ["N", 0.5, 0.3333, 0.4682], ["N", 0.6667, 0.6667, 0.4682], ["N", 0.8333, 1.0, 0.4682], ["N", 0.6667, 0.1667, 0.4682], ["N", 0.8333, 0.5, 0.4682], ["N", 0.0, 0.8333, 0.4682], ["N", 1.0, 0.3333, 0.4682], ["Ga", 0.1667, 0.6667, 0.4269], ["Ga", 0.3333, 1.0, 0.4269], ["Ga", 0.1667, 0.1667, 0.4269], ["Ga", 0.3333, 0.5, 0.4269], ["Ga", 0.5, 0.8333, 0.4269], ["Ga", 0.5, 0.3333, 0.4269], ["Ga", 0.6667, 0.6667, 0.4269], ["Ga", 0.8333, 1.0, 0.4269], ["Ga", 0.6667, 0.1667, 0.4269], ["Ga", 0.8333, 0.5, 0.4269], ["Ga", 0.0, 0.8333, 0.4269], ["Ga", 1.0, 0.3333, 0.4269], ["N", 0.0, 0.5, 0.4135], ["N", 0.1667, 0.8333, 0.4135], ["N", 0.0, 0.0, 0.4135], ["N", 0.1667, 0.3333, 0.4135], ["N", 0.3333, 0.6667, 0.4135], ["N", 0.3333, 0.1667, 0.4135], ["N", 0.5, 0.5, 0.4135], ["N", 0.6667, 0.8333, 0.4135], ["N", 0.5, 0.0, 0.4135], ["N", 0.6667, 0.3333, 0.4135], ["N", 0.8333, 0.6667, 0.4135], ["N", 0.8333, 0.1667, 0.4135], ["Ga", 0.0, 0.5, 0.3722], ["Ga", 0.1667, 0.8333, 0.3722], ["Ga", 0.0, 0.0, 0.3722], ["Ga", 0.1667, 0.3333, 0.3722], ["Ga", 0.3333, 0.6667, 0.3722], ["Ga", 0.3333, 0.1667, 0.3722], ["Ga", 0.5, 0.5, 0.3722], ["Ga", 0.6667, 0.8333, 0.3722], ["Ga", 0.5, 0.0, 0.3722], ["Ga", 0.6667, 0.3333, 0.3722], ["Ga", 0.8333, 0.6667, 0.3722], ["Ga", 0.8333, 0.1667, 0.3722], ["N", 0.1667, 0.6667, 0.3587], ["N", 0.3333, 1.0, 0.3587], ["N", 0.1667, 0.1667, 0.3587], ["N", 0.3333, 0.5, 0.3587], ["N", 0.5, 0.8333, 0.3587], ["N", 0.5, 0.3333, 0.3587], ["N", 0.6667, 0.6667, 0.3587], ["N", 0.8333, 1.0, 0.3587], ["N", 0.6667, 0.1667, 0.3587], ["N", 0.8333, 0.5, 0.3587], ["N", 0.0, 0.8333, 0.3587], ["N", 1.0, 0.3333, 0.3587], ["H", 0.3333, 1.0, 0.3372], ["H", 0.1667, 0.1667, 0.3372], ["H", 0.3333, 0.5, 0.3372], ["H", 0.5, 0.8333, 0.3372], ["H", 0.6667, 0.6667, 0.3372], ["H", 0.6667, 0.1667, 0.3372], ["H", 0.8333, 0.5, 0.3372], ["H", 0.0, 0.8333, 0.3372], ["H", 1.0, 0.3333, 0.3372], ["Ga", 0.9967, 0.502, 0.9996], ["Ga", 0.1666, 0.836, 0.9979], ["Ga", 0.0029, 0.0075, 0.9995], ["Ga", 0.1672, 0.3411, 0.9948], ["Ga", 0.3359, 0.6732, 0.9985], ["Ga", 0.3343, 0.1683, 0.9968], ["Ga", 0.503, 0.507, 0.9992], ["Ga", 0.6638, 0.8426, 0.0019], ["Ga", 0.493, 0.0017, 0.0013], ["Ga", 0.6643, 0.337, 0.002], ["Ga", 0.8358, 0.6733, 0.0018], ["Ga", 0.8319, 0.1711, 0.0078], ["N", 0.1647, 0.6675, 0.0122], ["N", 0.3274, 0.002, 0.0142], ["N", 0.1694, 0.1764, 0.0118], ["N", 0.3337, 0.5045, 0.0118], ["N", 0.498, 0.8373, 0.0148], ["N", 0.4974, 0.3371, 0.0131], ["N", 0.6687, 0.6754, 0.0135], ["N", 0.835, 0.0049, 0.0139], ["N", 0.6649, 0.1703, 0.0148], ["N", 0.8326, 0.5042, 0.014], ["N", 0.001, 0.8393, 0.0134], ["N", 0.0011, 0.3378, 0.0128], ["Ga", 0.1673, 0.6679, 0.0538], ["Ga", 0.3315, 0.0003, 0.0545], ["Ga", 0.1684, 0.1691, 0.0532], ["Ga", 0.3331, 0.5004, 0.0534], ["Ga", 0.4989, 0.8331, 0.0552], ["Ga", 0.4981, 0.3332, 0.0543], ["Ga", 0.6665, 0.6669, 0.0548], ["Ga", 0.8342, 0.9989, 0.0557], ["Ga", 0.6646, 0.1666, 0.0561], ["Ga", 0.8337, 0.5006, 0.0551], ["Ga", 0.0013, 0.8346, 0.0545], ["Ga", 0.0035, 0.3362, 0.055], ["N", 0.0, 0.5, 0.0682], ["N", 0.1667, 0.8333, 0.0682], ["N", 0.0, 0.0, 0.0682], ["N", 0.1667, 0.3333, 0.0682], ["N", 0.3333, 0.6667, 0.0682], ["N", 0.3333, 0.1667, 0.0682], ["N", 0.5, 0.5, 0.0682], ["N", 0.6667, 0.8333, 0.0682], ["N", 0.5, 0.0, 0.0682], ["N", 0.6667, 0.3333, 0.0682], ["N", 0.8333, 0.6667, 0.0682], ["N", 0.8333, 0.1667, 0.0682], ["Ga", 0.0, 0.5, 0.1094], ["Ga", 0.1667, 0.8333, 0.1094], ["Ga", 0.0, 0.0, 0.1094], ["Ga", 0.1667, 0.3333, 0.1094], ["Ga", 0.3333, 0.6667, 0.1094], ["Ga", 0.3333, 0.1667, 0.1094], ["Ga", 0.5, 0.5, 0.1094], ["Ga", 0.6667, 0.8333, 0.1094], ["Ga", 0.5, 0.0, 0.1094], ["Ga", 0.6667, 0.3333, 0.1094], ["Ga", 0.8333, 0.6667, 0.1094], ["Ga", 0.8333, 0.1667, 0.1094], ["N", 0.1667, 0.6667, 0.1229], ["N", 0.3333, 1.0, 0.1229], ["N", 0.1667, 0.1667, 0.1229], ["N", 0.3333, 0.5, 0.1229], ["N", 0.5, 0.8333, 0.1229], ["N", 0.5, 0.3333, 0.1229], ["N", 0.6667, 0.6667, 0.1229], ["N", 0.8333, 1.0, 0.1229], ["N", 0.6667, 0.1667, 0.1229], ["N", 0.8333, 0.5, 0.1229], ["N", 0.0, 0.8333, 0.1229], ["N", 1.0, 0.3333, 0.1229], ["Ga", 0.1667, 0.6667, 0.1641], ["Ga", 0.3333, 1.0, 0.1641], ["Ga", 0.1667, 0.1667, 0.1641], ["Ga", 0.3333, 0.5, 0.1641], ["Ga", 0.5, 0.8333, 0.1641], ["Ga", 0.5, 0.3333, 0.1641], ["Ga", 0.6667, 0.6667, 0.1641], ["Ga", 0.8333, 1.0, 0.1641], ["Ga", 0.6667, 0.1667, 0.1641], ["Ga", 0.8333, 0.5, 0.1641], ["Ga", 0.0, 0.8333, 0.1641], ["Ga", 1.0, 0.3333, 0.1641], ["N", 0.0, 0.5, 0.1776], ["N", 0.1667, 0.8333, 0.1776], ["N", 0.0, 0.0, 0.1776], ["N", 0.1667, 0.3333, 0.1776], ["N", 0.3333, 0.6667, 0.1776], ["N", 0.3333, 0.1667, 0.1776], ["N", 0.5, 0.5, 0.1776], ["N", 0.6667, 0.8333, 0.1776], ["N", 0.5, 0.0, 0.1776], ["N", 0.6667, 0.3333, 0.1776], ["N", 0.8333, 0.6667, 0.1776], ["N", 0.8333, 0.1667, 0.1776], ["Ga", 0.0, 0.5, 0.2189], ["Ga", 0.1667, 0.8333, 0.2189], ["Ga", 0.0, 0.0, 0.2189], ["Ga", 0.1667, 0.3333, 0.2189], ["Ga", 0.3333, 0.6667, 0.2189], ["Ga", 0.3333, 0.1667, 0.2189], ["Ga", 0.5, 0.5, 0.2189], ["Ga", 0.6667, 0.8333, 0.2189], ["Ga", 0.5, 0.0, 0.2189], ["Ga", 0.6667, 0.3333, 0.2189], ["Ga", 0.8333, 0.6667, 0.2189], ["Ga", 0.8333, 0.1667, 0.2189], ["N", 0.1667, 0.6667, 0.2323], ["N", 0.3333, 1.0, 0.2323], ["N", 0.1667, 0.1667, 0.2323], ["N", 0.3333, 0.5, 0.2323], ["N", 0.5, 0.8333, 0.2323], ["N", 0.5, 0.3333, 0.2323], ["N", 0.6667, 0.6667, 0.2323], ["N", 0.8333, 1.0, 0.2323], ["N", 0.6667, 0.1667, 0.2323], ["N", 0.8333, 0.5, 0.2323], ["N", 0.0, 0.8333, 0.2323], ["N", 1.0, 0.3333, 0.2323], ["H", 0.3333, 1.0, 0.2538], ["H", 0.1667, 0.1667, 0.2538], ["H", 0.3333, 0.5, 0.2538], ["H", 0.5, 0.8333, 0.2538], ["H", 0.6667, 0.6667, 0.2538], ["H", 0.6667, 0.1667, 0.2538], ["H", 0.8333, 0.5, 0.2538], ["H", 0.0, 0.8333, 0.2538], ["H", 1.0, 0.3333, 0.2538], ["N", 0.5953, 0.8881, 0.7127], ["Hf", 0.7292, 0.8019, 0.7173], ["N", 0.3471, 0.9993, 0.8612], ["O", 0.6331, 0.8866, 0.8656], ["O", 0.7901, 0.5471, 0.7854], ["O", 0.9716, 0.5559, 0.8146], ["O", 0.8491, 0.0267, 0.817], ["O", 0.5328, 0.035, 0.6304], ["N", 0.8959, 0.4712, 0.7424], ["O", 0.9847, 0.3407, 0.8038], ["O", 0.7559, 0.1874, 0.7585], ["O", 0.5347, 0.5397, 0.9608], ["O", 0.2522, 0.6486, 0.7859], ["Hf", 0.1564, 0.0028, 0.9415], ["O", 0.2665, 0.772, 0.8309], ["Hf", 0.259, 0.1077, 0.8775], ["O", 0.4181, 0.2705, 0.8454], ["O", 0.3132, 0.7953, 0.6746], ["Hf", 0.6196, 0.5499, 0.7727], ["O", 0.5766, 0.8533, 0.7873], ["O", 0.7028, 0.5922, 0.9053], ["Sr", 0.3455, 0.3663, 0.9321], ["O", 0.7879, 0.7637, 0.857], ["O", 0.0054, 0.0163, 0.9608], ["Hf", 0.1563, 0.1381, 0.6518], ["Hf", 0.857, 0.6642, 0.8233], ["Hf", 0.3497, 0.9888, 0.6519], ["O", 0.6403, 0.2784, 0.7992], ["O", 0.0975, 0.5278, 0.6889], ["O", 0.1305, 0.9047, 0.8992], ["O", 0.499, 0.6548, 0.84], ["Hf", 0.9129, 0.7528, 0.8902], ["Hf", 0.5334, 0.9962, 0.8755], ["O", 0.7908, 0.3991, 0.6894], ["Hf", 0.5953, 0.3805, 0.88], ["O", 0.9112, 0.9339, 0.6895], ["O", 0.84, 0.9813, 0.7419], ["Sr", 0.048, 0.6987, 0.7648], ["O", 0.6234, 0.2117, 0.8616], ["Hf", 0.109, 0.6597, 0.6589], ["N", 0.3421, 0.1586, 0.9569], ["Hf", 0.1537, 0.0225, 0.8088], ["O", 0.2033, 0.0017, 0.6777], ["Hf", 0.0134, 0.201, 0.8292], ["O", 0.735, 0.4977, 0.8506], ["O", 0.0611, 0.3132, 0.7348], ["Sr", 0.9194, 0.1046, 0.9153], ["Hf", 0.825, 0.506, 0.9397], ["O", 0.7147, 0.3577, 0.9098], ["Hf", 0.6641, 0.9881, 0.7531], ["O", 0.1368, 0.5765, 0.8669], ["Hf", 0.1479, 0.5623, 0.8245], ["O", 0.9606, 0.2282, 0.8669], ["O", 0.4407, 0.4415, 0.7936], ["Hf", 0.6033, 0.6924, 0.8786], ["O", 0.1228, 0.0893, 0.8464], ["O", 0.133, 0.1732, 0.794], ["O", 0.159, 0.1455, 0.9095], ["O", 0.8249, 0.6641, 0.9615], ["Hf", 0.773, 0.5237, 0.7154], ["O", 0.1625, 0.372, 0.957], ["O", 0.5398, 0.989, 0.8253], ["O", 0.024, 0.5162, 0.6291], ["Hf", 0.833, 0.7787, 0.6547], ["Hf", 0.5372, 0.1752, 0.9377], ["O", 0.8883, 0.1848, 0.6927], ["Hf", 0.2081, 0.7926, 0.8715], ["O", 0.7055, 0.6584, 0.6869], ["O", 0.3645, 0.8206, 0.8999], ["O", 0.1304, 0.2744, 0.6288], ["O", 0.1798, 0.227, 0.6892], ["Hf", 0.505, 0.8753, 0.9377], ["O", 0.8875, 0.7319, 0.7299], ["Sr", 0.885, 0.3962, 0.8692], ["O", 0.6686, 0.3382, 0.9627], ["Hf", 0.3943, 0.8595, 0.7951], ["O", 0.0066, 0.8366, 0.8], ["O", 0.8421, 0.8574, 0.9132], ["O", 0.5949, 0.4266, 0.737], ["O", 0.4494, 0.9403, 0.7551], ["Sr", 0.688, 0.0305, 0.6672], ["Hf", 0.0114, 0.1341, 0.7166], ["Sr", 0.3716, 0.2032, 0.7128], ["O", 0.3551, 0.7086, 0.9604], ["O", 0.701, 0.8395, 0.6341], ["Hf", 0.6762, 0.855, 0.8232], ["O", 0.4356, 0.2223, 0.9029], ["Hf", 0.3999, 0.8818, 0.7117], ["O", 0.3327, 0.0209, 0.799], ["Sr", 0.2126, 0.4026, 0.7721], ["O", 0.199, 0.8248, 0.7252], ["O", 0.6676, 0.8648, 0.9619], ["Sr", 0.1674, 0.5824, 0.9312], ["Hf", 0.5033, 0.1543, 0.826], ["O", 0.1472, 0.836, 0.9595], ["O", 0.1302, 0.0489, 0.7319], ["O", 0.9934, 0.9651, 0.6314], ["Hf", 0.0676, 0.8775, 0.7081], ["O", 0.8005, 0.6372, 0.6268], ["N", 0.6172, 0.062, 0.9131], ["Hf", 0.6874, 0.7142, 0.9424], ["O", 0.9663, 0.487, 0.9606], ["O", 0.5402, 0.7161, 0.916], ["Hf", 0.8285, 0.3659, 0.7809], ["O", 0.4683, 0.0596, 0.6917], ["O", 0.9635, 0.6137, 0.9079], ["Hf", 0.4045, 0.4484, 0.8345], ["O", 0.2153, 0.4127, 0.8294], ["N", 0.3283, 0.1518, 0.6323], ["O", 0.9827, 0.7287, 0.674], ["N", 0.4979, 0.0146, 0.963], ["O", 0.0171, 0.7542, 0.8547], ["N", 0.2142, 0.822, 0.628], ["Hf", 0.9462, 0.3775, 0.709], ["O", 0.6069, 0.679, 0.7471], ["O", 0.7101, 0.7071, 0.8045], ["O", 0.4686, 0.4752, 0.8775]]}, "structure_after_r2scan": {"lattice_angstrom": [[9.567, 5.524, 0.0], [-9.567, 5.524, 0.0], [0.0, 0.0, 47.469]], "sites_fractional": [["Ga", 0.0042, 0.4991, 0.5907], ["Ga", 0.1734, 0.8286, 0.5911], ["Ga", 0.0042, 0.9951, 0.5929], ["Ga", 0.1664, 0.3254, 0.5942], ["Ga", 0.321, 0.6908, 0.5951], ["Ga", 0.3326, 0.1586, 0.5937], ["Ga", 0.4995, 0.5051, 0.5861], ["Ga", 0.6693, 0.8314, 0.5954], ["Ga", 0.5025, 0.0011, 0.5929], ["Ga", 0.6686, 0.3366, 0.5855], ["Ga", 0.8337, 0.6615, 0.5898], ["Ga", 0.8373, 0.1663, 0.5844], ["N", 0.16, 0.6596, 0.5741], ["N", 0.3398, 0.0007, 0.5766], ["N", 0.1686, 0.1618, 0.5775], ["N", 0.3297, 0.5063, 0.5817], ["N", 0.504, 0.8337, 0.5799], ["N", 0.4993, 0.3349, 0.5784], ["N", 0.6673, 0.6691, 0.5769], ["N", 0.8351, 0.997, 0.5787], ["N", 0.6696, 0.1689, 0.5774], ["N", 0.8363, 0.4965, 0.5763], ["N", 0.0033, 0.8293, 0.578], ["N", 0.0044, 0.331, 0.5774], ["Ga", 0.1667, 0.6667, 0.5352], ["Ga", 0.3337, 0.9999, 0.5367], ["Ga", 0.1668, 0.1655, 0.5373], ["Ga", 0.3299, 0.5017, 0.5379], ["Ga", 0.4999, 0.8324, 0.5381], ["Ga", 0.4975, 0.3318, 0.5359], ["Ga", 0.6677, 0.6686, 0.536], ["Ga", 0.8339, 0.9971, 0.5366], ["Ga", 0.6651, 0.1651, 0.5353], ["Ga", 0.8358, 0.5012, 0.5355], ["Ga", 0.0022, 0.8336, 0.537], ["Ga", 0.0028, 0.3352, 0.5362], ["N", 0.0, 0.5, 0.5229], ["N", 0.1667, 0.8333, 0.5229], ["N", 0.0, 0.0, 0.5229], ["N", 0.1667, 0.3333, 0.5229], ["N", 0.3333, 0.6667, 0.5229], ["N", 0.3333, 0.1667, 0.5229], ["N", 0.5, 0.5, 0.5229], ["N", 0.6667, 0.8333, 0.5229], ["N", 0.5, 0.0, 0.5229], ["N", 0.6667, 0.3333, 0.5229], ["N", 0.8333, 0.6667, 0.5229], ["N", 0.8333, 0.1667, 0.5229], ["Ga", 0.0, 0.5, 0.4816], ["Ga", 0.1667, 0.8333, 0.4816], ["Ga", 0.0, 0.0, 0.4816], ["Ga", 0.1667, 0.3333, 0.4816], ["Ga", 0.3333, 0.6667, 0.4816], ["Ga", 0.3333, 0.1667, 0.4816], ["Ga", 0.5, 0.5, 0.4816], ["Ga", 0.6667, 0.8333, 0.4816], ["Ga", 0.5, 0.0, 0.4816], ["Ga", 0.6667, 0.3333, 0.4816], ["Ga", 0.8333, 0.6667, 0.4816], ["Ga", 0.8333, 0.1667, 0.4816], ["N", 0.1667, 0.6667, 0.4682], ["N", 0.3333, 1.0, 0.4682], ["N", 0.1667, 0.1667, 0.4682], ["N", 0.3333, 0.5, 0.4682], ["N", 0.5, 0.8333, 0.4682], ["N", 0.5, 0.3333, 0.4682], ["N", 0.6667, 0.6667, 0.4682], ["N", 0.8333, 1.0, 0.4682], ["N", 0.6667, 0.1667, 0.4682], ["N", 0.8333, 0.5, 0.4682], ["N", 0.0, 0.8333, 0.4682], ["N", 1.0, 0.3333, 0.4682], ["Ga", 0.1667, 0.6667, 0.4269], ["Ga", 0.3333, 1.0, 0.4269], ["Ga", 0.1667, 0.1667, 0.4269], ["Ga", 0.3333, 0.5, 0.4269], ["Ga", 0.5, 0.8333, 0.4269], ["Ga", 0.5, 0.3333, 0.4269], ["Ga", 0.6667, 0.6667, 0.4269], ["Ga", 0.8333, 1.0, 0.4269], ["Ga", 0.6667, 0.1667, 0.4269], ["Ga", 0.8333, 0.5, 0.4269], ["Ga", 0.0, 0.8333, 0.4269], ["Ga", 1.0, 0.3333, 0.4269], ["N", 0.0, 0.5, 0.4135], ["N", 0.1667, 0.8333, 0.4135], ["N", 0.0, 0.0, 0.4135], ["N", 0.1667, 0.3333, 0.4135], ["N", 0.3333, 0.6667, 0.4135], ["N", 0.3333, 0.1667, 0.4135], ["N", 0.5, 0.5, 0.4135], ["N", 0.6667, 0.8333, 0.4135], ["N", 0.5, 0.0, 0.4135], ["N", 0.6667, 0.3333, 0.4135], ["N", 0.8333, 0.6667, 0.4135], ["N", 0.8333, 0.1667, 0.4135], ["Ga", 0.0, 0.5, 0.3722], ["Ga", 0.1667, 0.8333, 0.3722], ["Ga", 0.0, 0.0, 0.3722], ["Ga", 0.1667, 0.3333, 0.3722], ["Ga", 0.3333, 0.6667, 0.3722], ["Ga", 0.3333, 0.1667, 0.3722], ["Ga", 0.5, 0.5, 0.3722], ["Ga", 0.6667, 0.8333, 0.3722], ["Ga", 0.5, 0.0, 0.3722], ["Ga", 0.6667, 0.3333, 0.3722], ["Ga", 0.8333, 0.6667, 0.3722], ["Ga", 0.8333, 0.1667, 0.3722], ["N", 0.1667, 0.6667, 0.3587], ["N", 0.3333, 1.0, 0.3587], ["N", 0.1667, 0.1667, 0.3587], ["N", 0.3333, 0.5, 0.3587], ["N", 0.5, 0.8333, 0.3587], ["N", 0.5, 0.3333, 0.3587], ["N", 0.6667, 0.6667, 0.3587], ["N", 0.8333, 1.0, 0.3587], ["N", 0.6667, 0.1667, 0.3587], ["N", 0.8333, 0.5, 0.3587], ["N", 0.0, 0.8333, 0.3587], ["N", 1.0, 0.3333, 0.3587], ["H", 0.3333, 1.0, 0.3372], ["H", 0.1667, 0.1667, 0.3372], ["H", 0.3333, 0.5, 0.3372], ["H", 0.5, 0.8333, 0.3372], ["H", 0.6667, 0.6667, 0.3372], ["H", 0.6667, 0.1667, 0.3372], ["H", 0.8333, 0.5, 0.3372], ["H", 0.0, 0.8333, 0.3372], ["H", 1.0, 0.3333, 0.3372], ["Ga", 0.9961, 0.4993, 0.9997], ["Ga", 0.1658, 0.8332, 0.9984], ["Ga", 0.0024, 0.004, 0.9995], ["Ga", 0.1673, 0.3379, 0.9954], ["Ga", 0.3344, 0.6695, 0.999], ["Ga", 0.3335, 0.1641, 0.9967], ["Ga", 0.5008, 0.5021, 0.9997], ["Ga", 0.6631, 0.8382, 0.0016], ["Ga", 0.4922, 0.9977, 0.0011], ["Ga", 0.6633, 0.3335, 0.0019], ["Ga", 0.8351, 0.6692, 0.0017], ["Ga", 0.8315, 0.1688, 0.0074], ["N", 0.1639, 0.665, 0.0126], ["N", 0.3275, 0.9988, 0.0143], ["N", 0.1686, 0.1726, 0.012], ["N", 0.3332, 0.5017, 0.0124], ["N", 0.4981, 0.8341, 0.0149], ["N", 0.4969, 0.3334, 0.0133], ["N", 0.668, 0.6717, 0.0136], ["N", 0.8341, 0.0022, 0.0136], ["N", 0.6642, 0.1672, 0.0148], ["N", 0.8315, 0.5006, 0.0142], ["N", 0.9996, 0.8358, 0.0136], ["N", 0.0008, 0.3352, 0.0131], ["Ga", 0.167, 0.6675, 0.0539], ["Ga", 0.3316, 0.0001, 0.0545], ["Ga", 0.1683, 0.1687, 0.0531], ["Ga", 0.333, 0.5001, 0.0536], ["Ga", 0.4989, 0.8329, 0.0551], ["Ga", 0.4979, 0.3326, 0.0543], ["Ga", 0.6664, 0.6666, 0.0547], ["Ga", 0.8341, 0.9986, 0.0554], ["Ga", 0.6645, 0.1664, 0.0558], ["Ga", 0.8335, 0.5003, 0.055], ["Ga", 0.001, 0.834, 0.0544], ["Ga", 0.0033, 0.3359, 0.0548], ["N", 0.0, 0.5, 0.0682], ["N", 0.1667, 0.8333, 0.0682], ["N", 0.0, 0.0, 0.0682], ["N", 0.1667, 0.3333, 0.0682], ["N", 0.3333, 0.6667, 0.0682], ["N", 0.3333, 0.1667, 0.0682], ["N", 0.5, 0.5, 0.0682], ["N", 0.6667, 0.8333, 0.0682], ["N", 0.5, 0.0, 0.0682], ["N", 0.6667, 0.3333, 0.0682], ["N", 0.8333, 0.6667, 0.0682], ["N", 0.8333, 0.1667, 0.0682], ["Ga", 0.0, 0.5, 0.1094], ["Ga", 0.1667, 0.8333, 0.1094], ["Ga", 0.0, 0.0, 0.1094], ["Ga", 0.1667, 0.3333, 0.1094], ["Ga", 0.3333, 0.6667, 0.1094], ["Ga", 0.3333, 0.1667, 0.1094], ["Ga", 0.5, 0.5, 0.1094], ["Ga", 0.6667, 0.8333, 0.1094], ["Ga", 0.5, 0.0, 0.1094], ["Ga", 0.6667, 0.3333, 0.1094], ["Ga", 0.8333, 0.6667, 0.1094], ["Ga", 0.8333, 0.1667, 0.1094], ["N", 0.1667, 0.6667, 0.1229], ["N", 0.3333, 1.0, 0.1229], ["N", 0.1667, 0.1667, 0.1229], ["N", 0.3333, 0.5, 0.1229], ["N", 0.5, 0.8333, 0.1229], ["N", 0.5, 0.3333, 0.1229], ["N", 0.6667, 0.6667, 0.1229], ["N", 0.8333, 1.0, 0.1229], ["N", 0.6667, 0.1667, 0.1229], ["N", 0.8333, 0.5, 0.1229], ["N", 0.0, 0.8333, 0.1229], ["N", 1.0, 0.3333, 0.1229], ["Ga", 0.1667, 0.6667, 0.1641], ["Ga", 0.3333, 1.0, 0.1641], ["Ga", 0.1667, 0.1667, 0.1641], ["Ga", 0.3333, 0.5, 0.1641], ["Ga", 0.5, 0.8333, 0.1641], ["Ga", 0.5, 0.3333, 0.1641], ["Ga", 0.6667, 0.6667, 0.1641], ["Ga", 0.8333, 1.0, 0.1641], ["Ga", 0.6667, 0.1667, 0.1641], ["Ga", 0.8333, 0.5, 0.1641], ["Ga", 0.0, 0.8333, 0.1641], ["Ga", 1.0, 0.3333, 0.1641], ["N", 0.0, 0.5, 0.1776], ["N", 0.1667, 0.8333, 0.1776], ["N", 0.0, 0.0, 0.1776], ["N", 0.1667, 0.3333, 0.1776], ["N", 0.3333, 0.6667, 0.1776], ["N", 0.3333, 0.1667, 0.1776], ["N", 0.5, 0.5, 0.1776], ["N", 0.6667, 0.8333, 0.1776], ["N", 0.5, 0.0, 0.1776], ["N", 0.6667, 0.3333, 0.1776], ["N", 0.8333, 0.6667, 0.1776], ["N", 0.8333, 0.1667, 0.1776], ["Ga", 0.0, 0.5, 0.2189], ["Ga", 0.1667, 0.8333, 0.2189], ["Ga", 0.0, 0.0, 0.2189], ["Ga", 0.1667, 0.3333, 0.2189], ["Ga", 0.3333, 0.6667, 0.2189], ["Ga", 0.3333, 0.1667, 0.2189], ["Ga", 0.5, 0.5, 0.2189], ["Ga", 0.6667, 0.8333, 0.2189], ["Ga", 0.5, 0.0, 0.2189], ["Ga", 0.6667, 0.3333, 0.2189], ["Ga", 0.8333, 0.6667, 0.2189], ["Ga", 0.8333, 0.1667, 0.2189], ["N", 0.1667, 0.6667, 0.2323], ["N", 0.3333, 1.0, 0.2323], ["N", 0.1667, 0.1667, 0.2323], ["N", 0.3333, 0.5, 0.2323], ["N", 0.5, 0.8333, 0.2323], ["N", 0.5, 0.3333, 0.2323], ["N", 0.6667, 0.6667, 0.2323], ["N", 0.8333, 1.0, 0.2323], ["N", 0.6667, 0.1667, 0.2323], ["N", 0.8333, 0.5, 0.2323], ["N", 0.0, 0.8333, 0.2323], ["N", 1.0, 0.3333, 0.2323], ["H", 0.3333, 1.0, 0.2538], ["H", 0.1667, 0.1667, 0.2538], ["H", 0.3333, 0.5, 0.2538], ["H", 0.5, 0.8333, 0.2538], ["H", 0.6667, 0.6667, 0.2538], ["H", 0.6667, 0.1667, 0.2538], ["H", 0.8333, 0.5, 0.2538], ["H", 0.0, 0.8333, 0.2538], ["H", 1.0, 0.3333, 0.2538], ["N", 0.5951, 0.8605, 0.7132], ["Hf", 0.728, 0.7739, 0.7162], ["N", 0.3409, 0.9779, 0.8611], ["O", 0.6305, 0.865, 0.8658], ["O", 0.7974, 0.5263, 0.7838], ["O", 0.9637, 0.5231, 0.8172], ["O", 0.8457, 0.9977, 0.8165], ["O", 0.5458, 0.0317, 0.6304], ["N", 0.9031, 0.4364, 0.7432], ["O", 0.9843, 0.3147, 0.8034], ["O", 0.7475, 0.1523, 0.7621], ["O", 0.5284, 0.524, 0.9613], ["O", 0.2451, 0.6254, 0.7865], ["Hf", 0.1547, 0.9951, 0.941], ["O", 0.2695, 0.7471, 0.8322], ["Hf", 0.254, 0.0879, 0.877], ["O", 0.4126, 0.2479, 0.8458], ["O", 0.3199, 0.7771, 0.6736], ["Hf", 0.6175, 0.5174, 0.7734], ["O", 0.571, 0.8223, 0.7884], ["O", 0.6999, 0.5721, 0.9069], ["Sr", 0.3414, 0.3556, 0.9306], ["O", 0.7836, 0.7425, 0.8567], ["O", 0.0044, 0.006, 0.9608], ["Hf", 0.166, 0.1248, 0.6519], ["Hf", 0.8558, 0.6382, 0.8231], ["Hf", 0.3627, 0.9714, 0.6518], ["O", 0.6407, 0.2652, 0.8007], ["O", 0.1057, 0.5084, 0.6879], ["O", 0.1239, 0.8874, 0.8992], ["O", 0.495, 0.632, 0.8408], ["Hf", 0.9102, 0.735, 0.8898], ["Hf", 0.5295, 0.975, 0.875], ["O", 0.7976, 0.3707, 0.6905], ["Hf", 0.5909, 0.3565, 0.88], ["O", 0.9174, 0.9099, 0.6896], ["O", 0.8388, 0.953, 0.7418], ["Sr", 0.0519, 0.6751, 0.7642], ["O", 0.6177, 0.1907, 0.8615], ["Hf", 0.1178, 0.6372, 0.6579], ["N", 0.3402, 0.1505, 0.957], ["Hf", 0.1505, 0.9968, 0.8084], ["O", 0.2114, 0.9804, 0.6763], ["Hf", 0.0094, 0.1732, 0.8282], ["O", 0.7325, 0.4796, 0.8517], ["O", 0.0635, 0.2833, 0.7347], ["Sr", 0.905, 0.0806, 0.9116], ["Hf", 0.82, 0.4931, 0.9392], ["O", 0.7122, 0.3376, 0.9101], ["Hf", 0.6629, 0.9556, 0.7543], ["O", 0.1338, 0.5534, 0.8681], ["Hf", 0.1465, 0.5384, 0.8256], ["O", 0.9505, 0.2015, 0.8653], ["O", 0.4366, 0.417, 0.7941], ["Hf", 0.5998, 0.6716, 0.8794], ["O", 0.1158, 0.0639, 0.8457], ["O", 0.1317, 0.1485, 0.7934], ["O", 0.1545, 0.1314, 0.9086], ["O", 0.82, 0.6503, 0.9619], ["Hf", 0.776, 0.4804, 0.7193], ["O", 0.165, 0.3662, 0.9577], ["O", 0.5368, 0.9702, 0.8253], ["O", 0.0244, 0.4999, 0.6279], ["Hf", 0.8328, 0.7648, 0.6531], ["Hf", 0.5372, 0.1631, 0.9375], ["O", 0.8962, 0.1593, 0.6921], ["Hf", 0.2042, 0.7713, 0.8716], ["O", 0.6962, 0.6521, 0.6826], ["O", 0.36, 0.8027, 0.9005], ["O", 0.1511, 0.271, 0.6301], ["O", 0.1863, 0.2014, 0.6905], ["Hf", 0.5014, 0.8597, 0.9376], ["O", 0.8896, 0.6935, 0.7261], ["Sr", 0.8798, 0.3733, 0.8682], ["O", 0.6658, 0.3266, 0.9629], ["Hf", 0.3925, 0.8355, 0.7956], ["O", 0.0057, 0.8094, 0.7998], ["O", 0.8295, 0.8354, 0.9122], ["O", 0.5914, 0.3851, 0.7391], ["O", 0.4476, 0.9107, 0.7549], ["Sr", 0.6909, 0.0114, 0.6674], ["Hf", 0.0122, 0.1018, 0.717], ["Sr", 0.3721, 0.1733, 0.7146], ["O", 0.3501, 0.6977, 0.9611], ["O", 0.7073, 0.8343, 0.6329], ["Hf", 0.6747, 0.8251, 0.8239], ["O", 0.4303, 0.1991, 0.9031], ["Hf", 0.4038, 0.8568, 0.7116], ["O", 0.3296, 0.996, 0.7987], ["Sr", 0.211, 0.381, 0.7724], ["O", 0.1981, 0.794, 0.7235], ["O", 0.6636, 0.8485, 0.9619], ["Sr", 0.1646, 0.5669, 0.931], ["Hf", 0.4981, 0.1326, 0.8255], ["O", 0.1458, 0.8309, 0.9603], ["O", 0.128, 0.0123, 0.7315], ["O", 0.9993, 0.9595, 0.6312], ["Hf", 0.0696, 0.8481, 0.7055], ["O", 0.7904, 0.6174, 0.6258], ["N", 0.6147, 0.043, 0.9126], ["Hf", 0.6803, 0.696, 0.9424], ["O", 0.9635, 0.4807, 0.9612], ["O", 0.5299, 0.6926, 0.9165], ["Hf", 0.8277, 0.3367, 0.7821], ["O", 0.4739, 0.0356, 0.691], ["O", 0.9611, 0.598, 0.908], ["Hf", 0.4019, 0.4264, 0.8349], ["O", 0.2117, 0.3879, 0.8306], ["N", 0.3336, 0.1299, 0.632], ["O", 0.9959, 0.7166, 0.6688], ["N", 0.5001, 0.0038, 0.9629], ["O", 0.0134, 0.7315, 0.8547], ["N", 0.255, 0.7919, 0.6233], ["Hf", 0.9585, 0.3519, 0.708], ["O", 0.6155, 0.6473, 0.7466], ["O", 0.7028, 0.6726, 0.8052], ["O", 0.4663, 0.4536, 0.8782]]}, "definitions": "The barrier for holes is the channel's valence edge less the insulator's, and that for electrons is the insulator's conduction edge less the channel's. By our own rule, the glass's valence edge passes over one filled level for every 20 anions, which in oxides usually puts it 0.2 to 0.7 eV under the highest, and with nitrogen can put it further. Its conduction edge passes over up to as many empty levels that are spread over fewer than ten atoms.", "run_times": ["r²SCAN and HSE06 on the channel's crystal (4 atoms): 11 s on 16 vCPUs (Intel Xeon).", "melt, quench and vibrations of the glass with PET-MAD, 6 runs (95 atoms): 1,537 to 1,838 s each on 4 vCPUs (AMD EPYC).", "r²SCAN relaxation of the glass in the DFT code, 6 runs (95 atoms): 210 to 334 s each on 16 vCPUs (AMD EPYC).", "levels of the glass in the DFT code, once with HSE06 and twice with dielectric-dependent PBE0, 6 runs (95 atoms): 499 to 830 s each on 16 vCPUs (AMD EPYC, Intel Xeon).", "melt and quench of the insulator on the channel with PET-MAD, 10 runs (285 atoms): 581 to 1,818 s each on 16 vCPUs (AMD EPYC, Intel Xeon).", "r²SCAN relaxation of the stack in the DFT code, 10 runs (375 atoms): 458 to 1,048 s each on 16 vCPUs (AMD EPYC)."]}